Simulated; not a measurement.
{"formula": "Ac3Cu2RhO9", "space_group": "C2/m", "property": "refractive index and optical absorption", "method": {"name": "r²SCAN by independent particles, moved to HSE06's gap, without excitons, local fields, phonons or spin–orbit coupling", "program": "dft", "known_error": "We have no test on magnets, and in our tests on 54 other crystals with direct gaps over 1.2 eV, it missed the refractive index measured below the gap by 3% on average."}, "notes": ["Spin–orbit coupling, which is left out, may change the gap and this spectrum.", "The onsets share the error of HSE06's gap. In our tests on 44 magnetic insulators of 3d metals, HSE06 missed the measured gap, mostly an edge of absorption, by 0.7 eV on average, and was usually too wide.", "The remaining notes are on the crystal's structure and ground state.", "r²SCAN binds monovalent Cu in oxides too weakly against divalent Cu and the metal, by about 0.1 eV for each Cu atom in our test against measurement. So it makes Cu₂O unstable against CuO and Cu, though the real one is stable.", "The magnetic orders were compared without spin–orbit coupling, which is strong on Rh, and can change which is lowest.", "r²SCAN can choose the wrong magnetic order, or give one to a crystal that really has none."], "caution": "Some of these results are doubtful; see the notes after them.", "values": {"refractive_index_at_long_wavelengths": 3.61, "electronic_permittivity": 13.0, "refractive_index_at_589_nm": 2.82, "refractive_index_at_589_nm_by_polarisation": {"at 27° from a": 2.26, "at 29° from c": 3.11, "along b": 3.69}, "birefringence_at_long_wavelengths": 0.641, "birefringence_at_589_nm": 1.434, "abbe_number": null, "onset_of_direct_absorption_at_1_per_μm_eV": 1.22, "onset_above_band_gap_eV": 0.03, "onset_of_direct_absorption_at_10_per_μm_eV": 1.28, "direct_absorption_at_589_nm_per_μm": 61, "efficiency_of_an_ideal_solar_cell_0.5_μm_thick_by_direct_absorption_percent": 32.2}, "structure": {"cell": {"a": 9.769, "b": 5.536, "c": 6.93, "beta": 91.7}, "sites": [["Cu", "4i", 0.3349, 0, 0.6622], ["Rh", "2a", 0, 0, 0], ["Ac", "2c", 0, 0, 0.5], ["Ac", "4i", 0.3322, 0, 0.1768], ["O", "2d", 0, 0.5, 0.5], ["O", "4f", 0.25, 0.25, 0.5], ["O", "4i", 0.1777, 0, 0.854], ["O", "8j", 0.0667, 0.2496, 0.1807]], "relaxed_in": "r²SCAN", "starting_structure": "a calculated one from the Alexandria database"}, "ground_state": {"method": "r²SCAN", "program": "dft", "energy_above_hull_meV_per_atom": 22, "magnetic_order": "antiferromagnetic"}, "notes_on_the_results": {"notes": ["Every transition is moved up by 1.04 eV, which makes the least direct gap 1.21 eV, as in HSE06. The band gap in HSE06 is 1.19 eV, and without phonons nothing is absorbed between the two.", "The transition across r²SCAN's least direct gap is forbidden or nearly so: its Kane energy 2|p|²/m is under 0.01 eV. The first transition at that point whose mean Kane energy is 1 eV or more lies 1.07 eV higher. But absorption is strong just above that gap, so the transition across the least direct gap doesn't describe the edge.", "Some polarisation reaches 1 per μm at 1.21 eV, and at 1.29 eV all of them do, a spread of 0.08 eV. The first polarisation lies at 43° from c and the last along b, 90° apart.", "Up to 8 eV, the mean ε₂, smoothed by 0.1 eV, has peaks of 20 at 1.9 eV and 4.9 at 3.8 eV.", "Light of 589 nm lies above the direct gap, so the index there is the real part of a complex one, which we haven't tested and which can change fast with the wavelength. The mean index doesn't rise from 656 nm to 486, where it is 3.88 and 1.82, so it has no Abbe number.", "Sunlight (AM1.5G) offers 40.7 mA/cm² above the band gap of 1.19 eV, of which a film 500 nm thick on a mirror, with no reflection at its front, absorbs 39.2. With only the radiative loss of a perfect absorber with that gap, a film's efficiency would be 32.2%. That is as uncertain as the absorption near the edge.", "The shift exceeds the gap that it corrects, so the strength of the absorption near the edge is uncertain. Where that absorption is strong, the index is uncertain too, even at long wavelengths. In a magnet one shift for all transitions is crude, and those within an ion's own shell, which colour many such crystals, are missing.", "HSE06 can hold up moments and open a false gap in a compound of a 4d or 5d metal that is really a metal, as many ruthenates and molybdates are.", "The remaining notes are on the crystal's structure and ground state.", "The crystal's relaxation began in space group P-3m1 with 15 atoms in the primitive cell, and didn't keep that symmetry.", "Against the structure on which the magnetic orders were first compared, the lowest one's relaxation strains the crystal by up to 2.2% and shifts atoms by up to 0.20 Å.", "The ground state's band edges weren't searched for again with spin–orbit coupling, so its gap with that may be too wide.", "Without a U, the gap in r²SCAN of a compound with moments on an open d shell can be several times too narrow."]}, "run_times": {"this_property": ["HSE06 single point with band energies (30 atoms, 12 k-points, bands at 3 k-points, spin-polarised): 83 s on 32 vCPUs (Intel Xeon).", "r²SCAN single point with independent-particle optics, 2 runs (30 atoms, 350 k-points, spin-polarised): 9.1 min (1 k-point for the optics, 117 empty bands) and 4.5 h (166 empty bands, k·p interpolation between the k-points) on 16 vCPUs (Intel Xeon).", "Together these used 76 vCPU-hours."]}}